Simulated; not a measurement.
{"formula": "MgZnO2", "space_group": "Pmc2_1", "property": "a dopant's or impurity's charge states, levels and formation energy", "of": {"defect": "Ca on Zn's site"}, "series": ["Guests on Zn's site in MgZnO2 (Pmc2_1)", "Ca on Zn's site in different crystals"], "results": {"r²SCAN": {"method": {"name": "r²SCAN supercell at one k-point, searched from several starting structures in PBEsol, corrected for its size, and set against HSE06's band edges", "program": "VASP 6.6.1 for the supercells and the alignment of the band edges, and our DFT code for the host's permittivities, gap in HSE06 and competing phases, with our own scripts for the search, the relaxations and the size correction", "known_error": "As it's run here, against 16 measured levels of s and p elements on a site (12 in Si or Ge), this method was 0.09 eV off on average, or 7% of the gap (34% at worst), where guessing mid-gap is 31% off. That passed our mark. It gave no value for 2 more. The tests of the method as it's run here weren't blind: the calculation, and our rules for which values count, were refined after results on those cases had been seen, though nothing was fitted to them. Formation energies were checked only for 8 interstitial 3d metals in Si, and were 0.43 eV (16%) from measured ones on average, and mostly too low.", "formation_energies": "They are VASP's, and aren't shifted to our DFT code's, since no repeat in that code gave one. Only one of the host's elements is set by our DFT code's formation energy of the host. VASP's PAW files here are lighter, and on 247 binary compounds such files' formation energies differed from our DFT code's by 2% on average, but by up to 0.6 eV an ion in oxides."}, "values": {"stable_charges": null, "transition_levels": null, "formation_energy_with_fermi_level_at_valence_band_top_eV": null, "formation_energy_with_fermi_level_in_mid_gap_eV": null}}, "HSE06": {"method": {"name": "HSE06 supercell at one k-point, with the atoms relaxed from where r²SCAN left them after a search in PBEsol, and corrected for its size", "program": "Our DFT code, after the semilocal runs in VASP 6.6.1, with our own scripts for the search, the relaxations and the size correction", "known_error": "As it's run here, against 18 measured levels of s and p elements on a site (13 in Si or Ge), this method was 0.08 eV off on average, or 9% of the gap (36% at worst), and mostly too high, where guessing mid-gap is 32% off. That passed our mark. The tests of the method as it's run here weren't blind: the calculation, and our rules for which values count, were refined after results on those cases had been seen, though nothing was fitted to them."}, "values": {"stable_charges": null, "transition_levels": null}}, "DD-RSH-CAM": {"method": {"name": "DD-RSH-CAM supercell at one k-point, with the atoms relaxed from where r²SCAN left them after a search in PBEsol, and corrected for its size", "program": "Our DFT code, after the semilocal runs in VASP 6.6.1, with our own scripts for the search, the relaxations and the size correction", "known_error": "As it's run here, against 16 measured levels of s and p elements on a site (13 in Si or Ge), this method was 0.10 eV off on average, or 10% of the gap (42% at worst), and mostly too high, where guessing mid-gap is 31% off. That passed our mark. It gave no value for 2 more. The tests of the method as it's run here weren't blind: the calculation, and our rules for which values count, were refined after results on those cases had been seen, though nothing was fitted to them."}, "values": {"stable_charges": null, "transition_levels": null}}}, "agreement": "No functional gave this defect settled charges or levels, so there are none to compare.", "explaining_quantities": {"about": "These are for the first supercell, and the charges that came out stable, except those whose energy is only an estimate. Each functional relaxes from the last one's structure, and stops once it's predicted to gain under 8 meV more (16 in r²SCAN, after its first step), so distances may be a few hundredths of an Å off its own minimum, or still the last one's. One k-point can split bonds that should be equal, by as much as 6% for a soft centre in a narrow gap, and so a splitting of that size doesn't show a real distortion. A guest's move off its site may be false too. Orbitals are Kohn–Sham ones at the supercell's one k-point, which misses the band edges, and count from that functional's own valence-band top with no correction for the cell's charge, so they aren't transition levels. The nearest atoms needn't all be bonded.", "host_band_edges_on_r²SCAN's_structure_with_the_mean_potentials_aligned": {"r²SCAN": {"valence_band_top_eV": 0.0, "conduction_band_bottom_eV": 2.66}, "HSE06": {"valence_band_top_eV": -0.92, "conduction_band_bottom_eV": 2.95}}, "r²SCAN": {"moments_and_shares": "within VASP's atomic spheres", "nearest_atoms_of_the_replaced_atom_Å": {"O": [1.97, 1.98, 1.98, 1.99]}, "by_charge": {"0": {"is_settled": false, "nearest_atoms_Å": {"O": [2.19, 2.2, 2.2, 2.23]}, "guest_off_its_site_Å": 0.09, "largest_move_of_a_host_atom_Å": 0.26, "the_cell's_moment_μB": 0, "highest_filled_orbital": {"eV": -0.06, "percent_on_the_guest": 0}, "lowest_empty_orbital": {"eV": 3.57, "percent_on_the_guest": 1}}}}, "HSE06": {"moments_and_shares": "Hirshfeld's and Voronoi's, in our DFT code", "nearest_atoms_of_the_replaced_atom_Å": {"O": [1.97, 1.98, 1.98, 1.99]}, "by_charge": {"0": {"is_settled": false, "nearest_atoms_Å": {"O": [2.17, 2.17, 2.17, 2.21]}, "guest_off_its_site_Å": 0.08, "largest_move_of_a_host_atom_Å": 0.23, "the_cell's_moment_μB": 0, "highest_filled_orbital": {"eV": -0.06, "percent_on_the_guest": 0}, "lowest_empty_orbital": {"eV": 4.8, "percent_on_the_guest": 1}}}}, "DD-RSH-CAM": {"moments_and_shares": "Hirshfeld's and Voronoi's, in our DFT code", "nearest_atoms_of_the_replaced_atom_Å": {"O": [1.98, 1.98, 1.98, 1.99]}, "by_charge": {"+2": {"is_settled": false, "nearest_atoms_Å": {"O": [2.11, 2.14, 2.16, 2.21]}, "guest_off_its_site_Å": 0.51, "largest_move_of_a_host_atom_Å": 1.07, "the_cell's_moment_μB": 0, "highest_filled_orbital": {"eV": -0.12, "percent_on_the_guest": 0}, "lowest_empty_orbital": {"eV": 6.34, "percent_on_the_guest": 5}}, "0": {"is_settled": false, "nearest_atoms_Å": {"O": [2.17, 2.17, 2.17, 2.21]}, "guest_off_its_site_Å": 0.07, "largest_move_of_a_host_atom_Å": 0.22, "the_cell's_moment_μB": 0, "highest_filled_orbital": {"eV": -0.1, "percent_on_the_guest": 0}, "lowest_empty_orbital": {"eV": 6.69, "percent_on_the_guest": 1}}}}}, "structure": {"host": {"relaxed_in": "r²SCAN", "relaxed_by": "our DFT code", "cell": {"a": 3.265, "b": 5.614, "c": 5.153}, "sites": [["Mg", "2a", 0, 0.1706, 0], ["Zn", "2b", 0.5, 0.333, 0.5002], ["O", "2a", 0, 0.1638, 0.6163], ["O", "2b", 0.5, 0.3324, 0.1146]], "starting_structure": "an ordered model of a disordered alloy, made by putting other elements into a structure from the Materials Project or the Crystallography Open Database and relaxing it with the learned potential PET-OMat"}, "defect_in_r²SCAN": {"supercell_vectors_Å": [[-6.529, 5.614, 5.153], [-6.529, 5.614, -5.153], [-6.529, -5.614, 5.153]], "the_16_nearest_atoms_from_the_guest_by_charge_Å": {"0, not settled": [["O", 0.0, 2.12, 0.56], ["O", 1.81, -1.09, 0.6], ["O", -1.81, -1.09, 0.6], ["O", 0.0, -0.03, -2.23], ["O", 0.0, -0.02, 2.97], ["Zn", 0.0, 1.93, 2.52], ["Mg", 1.68, -0.98, 2.55], ["Mg", -1.68, -0.98, 2.54], ["Zn", 0.0, 1.87, -2.7], ["Zn", 3.29, -0.03, -0.08], ["Zn", -3.29, -0.03, -0.08], ["Mg", -1.66, 2.86, -0.09], ["Mg", 1.65, 2.87, -0.09], ["Mg", -1.64, -0.94, -2.74], ["Mg", 1.64, -0.94, -2.74], ["Mg", 1.68, -2.89, -0.09]]}}}, "notes": {"on all the methods": ["Charges from +2 to −2 were calculated, in a supercell of 64 atoms whose images lie 10.0 Å apart. There, at one mean-value k-point, away from Γ, VASP relaxed 25 defect structures with PBEsol, and then, with r²SCAN, the best at each charge that the defect held. A relaxation stops, often at its first step in the second functional, once it is predicted to gain under 4 meV more in the first or 8 meV in the second (16 after its first step), and that gain is counted. One that runs out of steps may have up to 50 meV left. The size correction (after Kumagai and Oba) uses a static permittivity of 6.5 to 7.7 by axis.", "An electron that might trap itself beside it wasn't sought.", "Only the nearest neighbours are listed, so longer bonds may be left out.", "Every value leaves out spin–orbit coupling, which in r²SCAN hardly changes the host's gap.", "The host was relaxed with its symmetry kept. On a coarser k-mesh that both codes took, VASP's gap with the supercell's PAW files differs from our DFT code's in HSE06 by −0.040 eV (−1.0%), and in DD-RSH-CAM by −0.059 eV (−1.0%). The conduction-band bottom is set by our DFT code's gap, so depths below it from VASP's cells would change by as much against VASP's own.", "DD-RSH-CAM's share of exact exchange comes from the electronic permittivity in r²SCAN, and wasn't made self-consistent. Fitted to the screening in the random-phase approximation on r²SCAN's bands, its inverse range is 1.39 Å⁻¹.", "The search can miss a lower structure. In the quickest 59 settled defects of a random sample, twelve further random starting structures at each charge that they held lowered the least energy at some Fermi level by over 0.1 eV in 8, in r²SCAN's first supercell, and by up to 1.3 eV (26% of that gap). This record's search had no such random structures.", "To scale any error here, 0.1 eV is 2.6% of this crystal's gap in HSE06. The tests and other runs of ours that the methods' notes cite mostly used earlier builds of the programs."], "on r²SCAN": ["The band edges are HSE06's, by our DFT code, 3.9 eV apart, with the top placed by VASP. Aligned by the mean electrostatic potential, HSE06's valence-band top lies 0.92 eV below r²SCAN's, and its conduction-band bottom 0.29 eV above r²SCAN's, whose gap is 2.66 eV with the supercell's settings. Unless it is said below, a deep level stays put while those edges move, so its depth changes by that edge's shift.", "The defect's levels aren't settled, since the search for a trapped hole found, as its lowest, one that has at most a quarter of its orbital on any one atom, and whose depth this method can't give. Such a carrier can still be a small polaron that one atom shares with its neighbours. By r²SCAN or r²SCAN+rVV10, with the self-interaction taken out, most that we examined had over two thirds of their orbital on seven atoms.", "What follows is what came out all the same, and none of it is settled. The states that are counted give no level in the gap.", "At a charge of 0, it has 4 O at 2.19 to 2.23 Å, where Zn had 4 O at 1.98 Å.", "Formation energy, not settled: 0.84 eV with the Fermi level in mid-gap (0.84 eV at the valence-band top and 0.84 eV at the conduction-band bottom), under the conditions of growth that favour the defect most, with chemical potentials, counted from the elements at 0 K, of −3.13 eV for Ca and 0.00 eV for Zn, in equilibrium with solid ZnO from the Materials Project and solid CaO from the Materials Project. These energies put the crystal 51 meV per atom above its competing phases of other formulas, so it is taken as level with them, which narrows the chemical potentials' range or fixes them.", "These further numbers aren't settled. At a charge of +1 the search for a trapped hole found one that is bound by 0.31 eV, but only 24% of it lies on its leading atom. The distortion that traps the hole costs 0.46 eV, so that its light would peak at 3.09 eV.", "The chemical potentials rest on energies at 0 K in r²SCAN, by our DFT code, of the elements, the host and any competing phases, each relaxed within its symmetry and searched for lower magnetic states in small cells. Those phases were picked from lists of known and predicted crystals by earlier calculations and learned potentials' estimates, so one may have been missed. Unmeasured cells that seem to be only the host with a little of the guest weren't counted.", "The formation energy depends only on the difference between the two chemical potentials, and other pairs may give the same."], "on HSE06": ["The defect's levels aren't settled, since the search for a trapped hole found, as its lowest, one that has at most a quarter of its orbital on any one atom, and whose depth this method can't give. Such a carrier can still be a small polaron that one atom shares with its neighbours. By r²SCAN or r²SCAN+rVV10, with the self-interaction taken out, most that we examined had over two thirds of their orbital on seven atoms. What follows is what came out all the same, and none of it is settled.", "Our DFT code then relaxed the perfect cell and two of the defect's structures in HSE06, on the same lattice. The perfect cell's atoms moved by up to 0.01 Å, which gained 0.01 eV, and the defect's structures were given the same moves beforehand. The valence-band top and the gap of 3.87 eV are HSE06's by our DFT code for the crystal's own cell, whose atoms were relaxed likewise, but on a k-mesh and with its symmetry kept. That hardly changed the gap.", "At each structure's end our DFT code searched for a lower electronic state, with the net spin free. The atoms were held in that search, so it can miss a state that is lower only once they have moved. For the states that count it found none more than 0.03 eV lower.", "The states that are counted give no level in the gap.", "Counting from the valence-band top, the study from r²SCAN's energies, in the same gap, has no level in the gap.", "At a charge of 0, it has 4 O at 2.17 to 2.21 Å, where Zn had 4 O at 1.98 Å.", "The defect's own relaxation in HSE06 gained 0.05 eV at +2 and 0.02 eV at 0."], "on DD-RSH-CAM": ["The defect's levels aren't settled, since the search for a trapped hole found, as its lowest, one that has at most a quarter of its orbital on any one atom, and whose depth this method can't give. Such a carrier can still be a small polaron that one atom shares with its neighbours. By r²SCAN or r²SCAN+rVV10, with the self-interaction taken out, most that we examined had over two thirds of their orbital on seven atoms. What follows is what came out all the same, and none of it is settled.", "Our DFT code then relaxed the perfect cell and two of the defect's structures in DD-RSH-CAM, on the same lattice. The perfect cell's atoms moved by up to 0.01 Å, which gained 0.01 eV, and the defect's structures were given the same moves beforehand. The valence-band top and the gap of 5.73 eV are DD-RSH-CAM's by our DFT code for the crystal's own cell, whose atoms were relaxed likewise, but on a k-mesh and with its symmetry kept. That widened the gap by 0.01 eV. DD-RSH-CAM's share of exact exchange falls from 100% at short range to 30% at long range, which is the inverse of the crystal's electronic permittivity, and is half way between at 0.3 Å.", "At each structure's end our DFT code searched for a lower electronic state, with the net spin free. The atoms were held in that search, so it can miss a state that is lower only once they have moved. For the states that count it found none more than 0.03 eV lower.", "As the Fermi level rises through the gap, the defect's charge goes from +2 to 0. (+2/0) isn't settled: at a charge of +1, no state was found that holds its electron, but with a calculated band mass of 0.3 free-electron masses that would be bound too tightly for a hydrogen-like model. Whatever that state's energy, the charges +2 and 0 cross 0.71 eV above the valence-band top and 5.02 eV below the conduction-band bottom. The charge of 0 may not be stable at all, since the state at a charge of +1 may lie lower.", "Counting from the valence-band top, the study from r²SCAN's energies, in HSE06's gap of 3.9 eV, has no level in the gap.", "At a charge of 0, it has 4 O at 2.17 to 2.21 Å, where Zn had 4 O at 1.98 Å. At a charge of +2, it has 4 O at 2.11 to 2.21 Å, where Zn had 4 O at 1.98 Å, and lies 0.5 Å off the site, and 2 O atoms have moved 1.0 to 1.1 Å off their sites, and two O have formed a bond of 1.46 Å.", "The defect's own relaxation in DD-RSH-CAM gained 0.11 eV at +2 and 0.02 eV at 0.", "This Ca has no valence electron left to give once the defect's charge is 0, so at +2 the further holes are on the host's atoms."]}, "run_times": ["HSE06 single point, with a search for lower states, in our DFT code (64 atoms): 159 s on 8 vCPUs (AMD EPYC).", "HSE06 relaxation, with a search for lower states, in our DFT code, 3 runs (64 atoms): 133 to 256 s each on 8 vCPUs (AMD EPYC).", "HSE06 band edges of the host in our DFT code (8 atoms): 12 s on 16 vCPUs (AMD EPYC).", "HSE06 relaxation of the host's own cell in our DFT code (8 atoms): 16 s on 8 vCPUs (AMD EPYC).", "HSE06 band edges of the host in our DFT code (8 atoms): 24 s on 8 vCPUs (AMD EPYC).", "DD-RSH-CAM single point, with a search for lower states, in our DFT code (64 atoms): 240 s on 8 vCPUs (AMD EPYC).", "DD-RSH-CAM relaxation, with a search for lower states, in our DFT code, 3 runs (64 atoms): 191 to 703 s each on 8 vCPUs (AMD EPYC, Intel Xeon).", "DD-RSH-CAM band edges of the host in our DFT code (8 atoms): 14 s on 16 vCPUs (AMD EPYC).", "DD-RSH-CAM relaxation of the host's own cell in our DFT code (8 atoms): 81 s on 8 vCPUs (Intel Xeon).", "DD-RSH-CAM band edges of the host in our DFT code (8 atoms): 54 s on 8 vCPUs (Intel Xeon)."]}